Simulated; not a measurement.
{"formula": "BaGa2Si2O8", "space_group": "P2_1/c", "property": "relaxed structure and formation energy", "method": {"name": "r²SCAN", "program": "dft", "known_error": "On oxides and halides in our tests, it missed measured formation enthalpies by 0.07 eV per atom and volumes by 1% on average. Its competing phases and elements may have used any of our builds. Put on one zero, their energies agreed within 0.13 meV per atom in nine of ten, but about one magnetic run in fifty ended in another state."}, "notes": ["A learned potential took the relaxation's first steps, and DFT finished it. No distortion of lower symmetry was looked for, except any that an order of spins or orbitals brings, so the crystal may be unstable against one.", "The hull is built from a list of measured and predicted phases of these elements, in the same method. Most of those were relaxed by a learned potential and then loosely by DFT, which in a few left the potential's cell as it was.", "A label such as Ga1 counts that element's sites, in the structure's order.", "The formation energy is relative to bcc Ba, α-Ga, diamond Si and O₂ molecules.", "The gap in r²SCAN is typically 20 to 30% too narrow, by our tests."], "structure": {"cell": {"a": 8.637, "b": 9.747, "c": 9.165, "beta": 90.41}, "sites": [["Ba", "4e", 0.248, 0.0875, 0.1054], ["Ga", "4e", 0.0756, 0.6894, 0.0619], ["Ga", "4e", 0.4302, 0.0784, 0.7225], ["Si", "4e", 0.0613, 0.0856, 0.7358], ["Si", "4e", 0.4432, 0.6988, 0.0691], ["O", "4e", 0.0003, 0.0673, 0.3039], ["O", "4e", 0.0509, 0.6346, 0.631], ["O", "4e", 0.0552, 0.1875, 0.5965], ["O", "4e", 0.2366, 0.0885, 0.8032], ["O", "4e", 0.2735, 0.6543, 0.0123], ["O", "4e", 0.4324, 0.1888, 0.5634], ["O", "4e", 0.4471, 0.6421, 0.6262], ["O", "4e", 0.4975, 0.0961, 0.3003]], "relaxed_in": "r²SCAN", "before_relaxation": {"source": "a guess, made by putting other elements into another crystal's structure, and relaxing or resizing it with learned potentials", "space_group": "P2_1/c", "cell": {"a": 8.655, "b": 9.766, "c": 9.224, "beta": 90.4}, "sites": [["Ba", "4e", 0.2478, 0.0866, 0.1019], ["Ga", "4e", 0.0749, 0.6892, 0.063], ["Ga", "4e", 0.4306, 0.0776, 0.72], ["Si", "4e", 0.0608, 0.0859, 0.7335], ["Si", "4e", 0.444, 0.7001, 0.07], ["O", "4e", 0.0027, 0.0664, 0.3052], ["O", "4e", 0.0495, 0.6355, 0.6326], ["O", "4e", 0.0541, 0.1883, 0.596], ["O", "4e", 0.2364, 0.0868, 0.7995], ["O", "4e", 0.2734, 0.655, 0.0171], ["O", "4e", 0.4352, 0.1915, 0.5647], ["O", "4e", 0.4489, 0.6412, 0.6276], ["O", "4e", 0.4937, 0.0956, 0.3026]]}}, "values": {"formation_energy_eV_per_atom": -2.789, "energy_above_hull_meV_per_atom": 0, "cohesive_energy_eV_per_atom": 5.85, "band_gap_eV": 4.88, "gap_is_direct": true, "least_direct_gap_eV": 4.88, "density_g_per_cm3": 3.97, "volume_Å3_per_atom": 14.84, "magnetic_order": "none", "dimensions_of_bonding": 3, "is_polar": false, "nearest_neighbours_Å": {"Si–O": 1.61, "Ga–O": 1.8, "Ba–O": 2.73}, "neighbours": {"Ba": "7 O at 2.73 to 2.83 Å [2 more O at 3.39 to 3.44 Å]", "Ga1 and Ga2": "4 O at 1.80 to 1.85 Å [GaO₄ tetrahedron, angles 101 to 117°]", "Si1 and Si2": "4 O at 1.61 to 1.64 Å [SiO₄ tetrahedron, angles 104 to 114°]", "O1, O2, O3, O4, O6, O7 and O8": "1 Si at 1.62 to 1.64 Å, 1 Ga at 1.81 to 1.85 Å (Si–O–Ga 123 to 134°) and 1 Ba at 2.73 to 2.83 Å", "O5": "1 Si at 1.61 Å and 1 Ga at 1.80 Å (Si–O–Ga 137°)"}, "shortest_distances_of_other_pairs_Å": {"Ga–Si": 3.05, "Ba–Si": 3.49, "Ba–Ga": 3.57}, "lowest_mixture_of_other_formulas": [{"formula": "BaSi2O5", "space_group": "Pnma", "share_of_atoms": 0.615, "formation_energy_eV_per_atom": -3.175, "structure_is_from": "the Materials Project"}, {"formula": "Ga2O3", "space_group": "C2/m", "share_of_atoms": 0.385, "formation_energy_eV_per_atom": -2.087, "structure_is_from": "the Materials Project"}], "energy_above_that_mixture_meV_per_atom": -32}, "measured": ["Measured on BaGa2Si2O8 (C2/c): volume 14.66 Å³/atom (diffraction)."], "notes_on_the_results": {"notes": ["Through its 7 O, Ba shares edges with 1 Ga and 1 Si, and corners with 5 Ga and 5 Si. Through its 4 O, Ga1 shares corners with 3 Ba and 4 Si. Through its 4 O, Ga2 shares an edge with 1 Ba, and corners with 2 Ba and 4 Si. Through its 4 O, Si1 shares an edge with 1 Ba, and corners with 2 Ba and 4 Ga. Through its 4 O, Si2 shares corners with 3 Ba and 4 Ga.", "Another structure of this formula, a measured one (COD 2106371) in space group C2/c, lies 10 meV per atom above the crystal.", "The relaxed crystal is itself among the listed phases, one built by analogy with a form of BaAl₂Si₂O₈.", "No moments survive from a start with parallel spins.", "The band gap is direct, at Γ. The valence bands are as high at the zone-boundary point k = (0.5, 0.5, 0), to within 0.01 eV. Here k is in the reciprocal axes of the conventional cell."]}, "run_times": {"relaxation_and_ground_state": ["The learned potential PET-MAD, first guess at the structure, which DFT may not use (52 atoms): 18 s on 4 vCPUs (AMD EPYC).", "r²SCAN single point, 2 runs (52 atoms): 17 s (54 k-points) and 19 s (16 k-points, spin-polarised) on 16 vCPUs (AMD EPYC).", "r²SCAN relaxation (52 atoms, 16 k-points, 5 steps): 31 s on 16 vCPUs (AMD EPYC).", "r²SCAN single point with band energies, 2 runs (52 atoms, 16 k-points): 17 s (bands at 28 k-points) and 37 s (bands at 60 k-points) on 16 vCPUs (AMD EPYC).", "Together these used 33 vCPU-minutes."]}}